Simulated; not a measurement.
{"formula": "Y2Ir3Al", "space_group": "R-3m", "property": "surface energy and work function", "of": {"face": "(1 0 -1 1)", "terminations": ["Ir, with Y at 0.57 Å beneath it as cut", "Y, with Ir2Al at 1.67 Å beneath it as cut"]}, "method": {"name": "r²SCAN on a slab", "program": "dft", "known_error": "In our r²SCAN tests, work functions were 0.2 eV too low on average and up to 0.7 (37 faces of 16 crystals), and five elements' mean surface energies within 21% of measurement; compounds' are untested."}, "notes": ["The surface stress is rough: in our test on one face of a metal, it went from 0.8 to 1.9 N/m with the mesh and the thickness.", "The cut breaks 29.3 Y–Ir (2.94 to 3.17 Å), 12.6 Y–Y (3.04 to 3.35 Å), 8.4 Ir–Ir (2.79 Å), 8.4 Y–Al (3.25 Å) and 4.2 Ir–Al (2.56 Å) bonds per nm², for the two new faces together.", "The slab's two sides differ, so its energy and stress are their means, and any pair of numbers is in the order of the terminations.", "The slab is bare and stoichiometric. A learned potential (PET-OMat) chose its cut and starting positions, from which r²SCAN relaxed it, with its middle held. A reconstruction may have been missed, and no other thickness was tried.", "The values leave out spin–orbit coupling."], "values": {"mean_surface_energy_J_per_m2": 1.95, "work_function_eV": [3.59, 2.19], "mean_tensile_surface_stress_averaged_over_directions_N_per_m": 2.8, "outer_atoms_move_out_from_slab_middle_A": [{"Ir": -0.18}, {"Y": -0.18}]}, "structure": {"cell": {"a": 5.572, "c": 11.931}, "sites": [["Y", "6c", 0, 0, 0.3726], ["Ir", "9d", 0.5, 0, 0.5], ["Al", "3a", 0, 0, 0]], "relaxed_in": "r²SCAN", "starting_structure": "a calculated one from the Alexandria database", "slab": {"atoms": 24, "thickness_A": 17.9, "surface_cell": {"a": 5.12, "b": 5.12, "gamma": 114.0}}}, "ground_state": {"method": "r²SCAN", "program": "dft", "energy_above_hull_meV_per_atom": 0, "magnetic_order": "none"}, "notes_on_the_results": {"notes": ["Another cut of this face gives 1.9 J/m², as the mean of its two sides.", "Another cut of this face gives 1.9 J/m²."]}, "run_times": {"this_property": ["The learned potential PET-OMat, first guess at the structure, which DFT may not use (6 atoms): 20 s on 4 vCPUs (Intel Xeon).", "The learned potential PET-OMat, screening and relaxations of candidate slabs, 3 runs (at most 112 atoms): from 28 s (1 face) to 2.0 min (12 faces) on 16 vCPUs, summing to 3.3 min.", "r²SCAN relaxation in a fixed cell, 7 runs (cell with vacuum): from 11 s (24 atoms, 49 k-points, 4 steps) to 2.5 min (24 atoms, 56 k-points, 8 steps) on 16 vCPUs, summing to 8.2 min.", "r²SCAN single point, 10 runs: from 25 s (24 atoms, 121 k-points, cell with vacuum) to 5.8 min (48 atoms, 66 k-points, cell with vacuum) on 16 vCPUs, summing to 13 min.", "r²SCAN single point, 3 runs (6 atoms): from 80 s (1,700 k-points) to 4.3 min (1,980 k-points) on 4 vCPUs (Intel Xeon), summing to 7.0 min.", "Together these used 7.1 vCPU-hours.", "These runs were for 7 cuts of its faces together."]}}